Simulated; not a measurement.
{"formula": "K3BS3O12", "space_group": "Ibca", "property": "band gap under pressure", "method": {"name": "r²SCAN, from cells of slightly less and more volume with the shape and atoms relaxed, at 0 K", "program": "dft", "known_error": "In our tests of r²SCAN on nine mostly stiff crystals without moments, the gap's dE/d ln V was on average 1.0 eV from the measured one and its dE/dP 7 meV per GPa, though a soft crystal's error per GPa can be many times that."}, "notes": ["The remaining notes are on the crystal's structure and ground state.", "The gap in r²SCAN is typically 20 to 30% too narrow, by our tests."], "structure": {"cell": {"a": 7.039, "b": 14.301, "c": 22.535}, "sites": [["K", "8d", 0.25, 0.0576, 0], ["K", "16f", 0.1411, 0.115, 0.3208], ["B", "8e", 0, 0.25, 0.0831], ["S", "8d", 0.25, 0.3139, 0], ["S", "16f", 0.1485, 0.1212, 0.1573], ["O", "16f", 0.0144, 0.1642, 0.6159], ["O", "16f", 0.0405, 0.0773, 0.2047], ["O", "16f", 0.0982, 0.1319, 0.4744], ["O", "16f", 0.1744, 0.2431, 0.0453], ["O", "16f", 0.2304, 0.1975, 0.8233], ["O", "16f", 0.2483, 0.0534, 0.1202]], "relaxed_in": "r²SCAN", "starting_structure": "a calculated one from the Materials Project"}, "values": {"gap_slope_with_pressure_meV_per_GPa": 94.7, "gap_slope_with_log_volume_eV": -2.73, "least_direct_gap_slope_with_log_volume_eV": -2.73, "hydrostatic_bulk_modulus_GPa": 28.8}, "ground_state": {"method": "r²SCAN", "program": "dft", "energy_above_hull_meV_per_atom": 0, "band_gap_eV": 6.15, "magnetic_order": "none"}, "notes_on_the_results": {"notes": ["With 2% less and more volume (steps of 0.02 in ln V), and the shape and atoms relaxed, the pressure changes by +0.61 and −0.54 GPa, which is a bulk modulus of 28.8 GPa. Each 1% of volume changes a by 0.36%, b by 0.31% and c by 0.33%.", "The r²SCAN gap changes by +54 meV when squeezed and by −55 meV when stretched, so dE/d ln V is −2.73 eV and dE/dP is 94.7 meV per GPa.", "The gap stays direct, so the least direct gap has nearly the same slope."]}, "run_times": {"this_property": ["r²SCAN relaxation in a fixed cell, 8 runs (76 atoms, 40 k-points): from 24 s (2 steps) to 2.4 min (8 steps) on 16 vCPUs, summing to 11 min.", "r²SCAN single point with band energies, 3 runs (76 atoms, 12 k-points, bands at 23 k-points): 29 to 61 s each on 16 vCPUs (Intel Xeon), summing to 2.1 min.", "Together these used 3.5 vCPU-hours."]}}